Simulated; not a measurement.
{"property": "adsorption energy", "adsorbate": "Htfac", "adsorbate_name": "trifluoroacetylacetone (enol)", "adsorbate_formula": "C5H5F3O2", "surface": "bare W(110)", "series": ["Adsorption of the β-diketones on bare W(110), changing the end groups", "Adsorption of Htfac on the close-packed faces of bare metals, changing the metal", "Adsorption of Htfac on the metals, nitrides and oxides that meet in selective deposition, changing the surface"], "definition": "The energy of the slab with one adsorbate, less those of the relaxed clean slab and the free adsorbate, so that a negative one means binding. It has no zero-point, thermal or spin–orbit term.", "method": "Plane-wave PAW DFT in our DFT code, with a dipole correction and Gaussian smearing of 0.2 eV, extrapolated to none. r²SCAN+rVV10 relaxed the slabs at a cutoff of 570 eV with a Γ-centred 3×3 mesh. rev-vdW-DF2 and vdW-DF2 each relaxed the lowest structure and its references again, with no search of its own (so a looser form may be lower in it) and with the slab scaled to its own lattice, at 510 eV (570 for vdW-DF2). VASP 6.6.1 repeated the main single points at 600 eV, from two starts of the spins and with a free moment. Its slabs had real-space projectors, and each of their starts began with a rough run in RPBE. The free adsorbate is in a box, at Γ with 0.01 eV of smearing, relaxed from a conformer that the learned potential OrbMol chose. Our DFT code's cutoffs are the middle of a smooth edge, and its single points have its search for lower electronic states. The slab's runs have no spin.", "slab": "The slab was cut from the bulk crystal, with 4 atomic layers. The lowest 2 are held at the bulk's places. Its cell has 64 W, and one adsorbate on one side, which is 0.88 per nm².", "search": "The learned potential PET-MAD with D3 and another learned potential proposed poses from 240 starts and 48 further moves. DFT took a few steps in 10 trials, and went on to relax 4. The search was for the whole molecule, and didn't look for its reactions, whose products may lie much lower. Starts were put in contact, so a barrier may lie between the gas and a structure here.", "known_errors": "Against 16 measured energies of NH₃ and small organic molecules on Cu, Ag, Au and Pt, r²SCAN+rVV10 failed our check. It missed them by 0.22 eV on average (31% of their mean), always binding too strongly, and changes between like cases by 0.22 eV (42%). The other methods' errors in the energies were 11% in rev-vdW-DF2, 34% in vdW-DF2 and 55% in RPBE (4 cases). None of those adsorbates had F. Against the RPA on its own structures, on Cu, Ru, Mo and TiN, r²SCAN+rVV10 bound molecules more strongly by 0.42 eV on average (44%, in 38 cases), and atoms and radicals by 0.45 eV (12%, in 17). rev-vdW-DF2 did so by 21% and 13%. In 70 random cases, two searches that were at least as thorough as this one differed by over 0.05 eV in five (by up to 1.2 eV, or about 50%), and in a sixth only one of them found a minimum with the molecule whole. So a lower structure is missed in a few per cent or more. In 25 cases, 1.3 to 2 times the area moved the energy by 0.02 eV on average (1%), and 0.19 at most. On ten metallic faces two more held layers moved CO's and O's energies by 0.06 eV on average (2%), and by 0.13 at most.", "adsorption_energy_eV": {"r²SCAN+rVV10": -3.37, "rev-vdW-DF2": -2.91, "vdW-DF2": -1.73, "r²SCAN+rVV10 in VASP": -3.4}, "agreement": "The 3 functionals agree on the sign. They span 1.64 eV, or 49% of r²SCAN+rVV10's value.", "log10_of_the_desorption_rate_per_s": {"about": "Only an estimate, which takes the binding energy for the barrier. Its prefactor of 1e16 per second is assumed, and could be off by two or three powers of ten. Each 0.1 eV of error in the energy is about another, and r²SCAN+rVV10 mostly binds too strongly, so the true rate is probably higher, and may lie outside the range. A reaction may come first.", "150 °C": {"r²SCAN+rVV10": -24, "range_over_the_functionals": [-24, -5]}, "300 °C": {"r²SCAN+rVV10": -14, "range_over_the_functionals": [-14, 1]}}, "in_r²SCAN+rVV10": {"geometry": {"about": "A bond here is a distance within 0.4 Å of the sum of two covalent radii, or 0.3 Å with H.", "binding": "2 of its O are each bonded to 1 W of the surface; 2 of its C are each bonded to 1 W of the surface; 1 of its C is bonded to 2 W of the surface; 1 of its F is bonded to 1 W of the surface.", "bonds_to_the_surface": {"adsorbate O (which had bonds to 1 C) to surface W": {"ang": [2.0], "bond_index_ICOBI": [0.57]}, "adsorbate C (which had bonds to 2 C and 1 O) to surface W": {"ang": [2.18, 2.32], "bond_index_ICOBI": [0.51, 0.43]}, "adsorbate O (which had bonds to 1 C and 1 H) to surface W": {"ang": [2.2], "bond_index_ICOBI": [0.34]}, "adsorbate C (which had bonds to 2 C and 1 H) to surface W": {"ang": [2.43, 2.56], "bond_index_ICOBI": [0.26, 0.24]}, "adsorbate F (which had bonds to 1 C) to surface W": {"ang": [2.58], "bond_index_ICOBI": [0.09]}}, "height_of_its_lowest_C_over_the_outermost_W_ang": 2.06, "its_most_changed_bonds_free_and_adsorbed_ang": {"C–O": [[1.247, 1.408], [1.307, 1.453]], "C–C": [[1.361, 1.481], [1.441, 1.465], [1.497, 1.511], [1.515, 1.503]], "C–F": [[1.341, 1.384], [1.34, 1.336], [1.34, 1.338]]}, "largest_move_in_the_slab_but_for_H_ang": {"W": 0.16}, "shortest_distance_to_its_periodic_images_ang": 4.46}, "parts_of_the_energy_eV": {"straining_the_slab": 0.39, "straining_the_adsorbate": 3.19, "between_its_periodic_images_without_the_slab": -0.03, "joining_the_two_in_those_shapes": -6.92}, "rVV10's_term_within_the_whole_eV": -0.81, "bader_charges_e": {"net_on_the_adsorbate's_atoms": -1.49, "at_its_closest_bonds_before_and_after": {"adsorbate O (which had bonds to 1 C)": [-1.18, -1.14], "adsorbate O (which had bonds to 1 C and 1 H)": [-1.17, -1.15], "adsorbate C (which had bonds to 2 C and 1 O)": [0.7, 0.2], "adsorbate C (which had bonds to 2 C and 1 H)": [-0.02, -0.26]}}, "dipole_of_the_free_adsorbate_debye": 3.36, "work_function_clean_and_covered_eV": [4.99, 4.52], "d_band_centre_of_the_clean_site_from_the_fermi_level_eV": {"W": 0.0}, "other_relaxed_structures": [{"binding": "2 of its C are each bonded to 1 W of the surface; 1 of its O is bonded to 2 W of the surface; 1 of its O is bonded to 1 W of the surface; 1 of its C is bonded to 2 W of the surface.", "closest_bonds": ["adsorbate C (which had bonds to 2 C and 1 O) to surface W, 2.16 Å", "adsorbate O (which had bonds to 1 C) to surface W, 2.08 Å"], "energy_from_the_same_zero_eV": -3.3}, {"binding": "2 of its O are each bonded to 1 W of the surface; 3 of its C are each bonded to 1 W of the surface.", "closest_bonds": ["adsorbate O (which had bonds to 1 C) to surface W, 2.01 Å", "adsorbate O (which had bonds to 1 C and 1 H) to surface W, 2.15 Å"], "energy_from_the_same_zero_eV": -3.3}], "structure": {"about": "In Å, from the slab's nearest atom, with z along the outward normal.", "cell_ang": [[10.951, 0.0, 0.0], [-3.65, 10.325, 0.0], [0.0, 0.0, 28.0]], "adsorbate": ["C 1.44 -1.77 2.98", "C 0.32 -1.53 2.00", "O -0.07 -0.17 1.99", "C -0.81 -2.47 2.02", "C -2.22 -2.03 1.95", "O -2.49 -0.61 2.06", "C -3.16 -2.71 2.90", "F -4.46 -2.57 2.46", "F -2.94 -4.02 3.01", "F -3.14 -2.19 4.13", "H 2.28 -1.10 2.76", "H 1.08 -1.56 3.99", "H 1.80 -2.80 2.94", "H -0.64 -3.39 2.58", "H -1.59 -0.20 2.29"], "nearest_atoms_of_the_slab": ["W 0.00 0.00 0.00", "W -1.94 -2.68 -0.11", "W -2.84 -0.05 -0.03", "W 0.77 -2.62 0.01", "W -4.68 -2.65 -0.11", "W 2.71 -0.04 -0.17", "W -0.98 -5.25 -0.16", "W -3.73 -5.24 -0.16", "W 3.56 -2.63 -0.14", "W -0.97 2.55 -0.14", "W -5.54 -0.06 -0.15"]}}, "as_the_other_functionals_relaxed_it": {"rev-vdW-DF2": {"lattice_longer_by_percent": 0.3, "binding": "2 of its O are each bonded to 1 W of the surface; 2 of its C are each bonded to 1 W of the surface; 1 of its C is bonded to 2 W of the surface.", "bond_from_its_O_to_W_ang": 2.02}, "vdW-DF2": {"lattice_longer_by_percent": 2.7, "binding": "2 of its O are each bonded to 1 W of the surface; 2 of its C are each bonded to 1 W of the surface; 1 of its C is bonded to 2 W of the surface.", "bond_from_its_O_to_W_ang": 2.03}}, "orbital_levels_from_the_vacuum_eV": {"about": "An empty level within 1.2 eV of the vacuum is left out.", "r²SCAN+rVV10": {"free_adsorbate": {"highest_filled": -6.91, "lowest_empty": -2.94}}}, "runs_below": "They are those on the slab with its adsorbate, and any that ran out of memory. The references' had like inputs, and are left out with their warnings. The first steps were stopped after six on purpose, which our DFT code can call a failure.", "run_times": ["relaxations with a learned potential, and not DFT (79 atoms): 40 s on one shared H100.", "search for poses with the learned potential PET-MAD-S 1.6.0 and D3 (79 atoms): 607 s on 16 vCPUs (AMD EPYC).", "r²SCAN+rVV10 first steps from several poses in our DFT code, 3 runs (79 atoms): 1,243 to 2,022 s each on 8 vCPUs (AMD EPYC).", "r²SCAN+rVV10 relaxation in our DFT code, 4 runs (79 atoms): 350 to 453 s each on 8 vCPUs (AMD EPYC).", "run in our DFT code that needed more memory, 2 runs: 329 to 407 s each on 8 vCPUs (AMD EPYC).", "r²SCAN+rVV10 single point in our DFT code (79 atoms): 427 s on 16 vCPUs (AMD EPYC).", "r²SCAN+rVV10 single point in our DFT code, 2 runs (79 atoms): 316 to 561 s each on 8 vCPUs (AMD EPYC).", "rev-vdW-DF2 relaxation in our DFT code (79 atoms): 393 s on 8 vCPUs (AMD EPYC).", "rev-vdW-DF2 single point in our DFT code (79 atoms): 137 s on 8 vCPUs (AMD EPYC).", "vdW-DF2 relaxation in our DFT code (79 atoms): 1,086 s on 8 vCPUs (Intel Xeon).", "vdW-DF2 single point in our DFT code (79 atoms): 59 s on 16 vCPUs (AMD EPYC)."]}